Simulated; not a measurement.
{"formula": "Sc2MgZn2", "space_group": "P4/mbm", "property": "electric field gradients and quadrupole couplings", "method": {"name": "r²SCAN", "program": "dft", "known_error": "In our tests on 74 crystals, 83 quadrupole couplings of various elements lay typically 10% from the measured ones, and within 25% four times in five, though small ones can be far off."}, "notes": ["The gradients are for atoms at rest. Vzz is the tensor's principal value of largest size. A coupling is the size of eQVzz/h, for the isotope's tabulated quadrupole moment Q (Stone, IAEA, INDC(NDS)-0833, 2021)."], "caution": "Some of these results are doubtful; see the notes after them.", "values": {"sites": {"Sc": {"Vzz_1e21_V_per_m2": 2.21, "asymmetry": 0.62, "Vzz_axis": "at right angles to c", "isotope": "45Sc", "quadrupole_coupling_size_MHz": 11.8, "highest_NQR_line_MHz": 2.42}, "Mg": {"Vzz_1e21_V_per_m2": 1.08, "asymmetry": 0.0, "isotope": "25Mg", "quadrupole_coupling_size_MHz": 5.22, "highest_NQR_line_MHz": 1.57}, "Zn": {"Vzz_1e21_V_per_m2": -2.19, "asymmetry": 0.1, "isotope": "67Zn", "quadrupole_coupling_size_MHz": 6.45, "highest_NQR_line_MHz": 1.93}}}, "structure": {"cell": {"a": 7.388, "c": 3.595}, "sites": [["Sc", "4g", 0.1673, 0.6673, 0], ["Mg", "2b", 0, 0, 0.5], ["Zn", "4h", 0.3732, 0.8732, 0.5]], "relaxed_in": "r²SCAN", "starting_structure": "a calculated one from the Alexandria database"}, "ground_state": {"method": "r²SCAN", "program": "dft", "energy_above_hull_meV_per_atom": 16, "magnetic_order": "none"}, "notes_on_the_results": {"notes": ["At Mg and Zn, a coarser mesh of k-points may change the gradient by up to a quarter, or by 0.04 × 10²¹ V/m² where it is small."]}, "run_times": {"this_property": ["r²SCAN single point with electric field gradients, 2 runs (10 atoms): 10 s (980 k-points) and 12 s (1,920 k-points) on 16 vCPUs (AMD EPYC)."]}}